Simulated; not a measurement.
{"series": "H that takes the H off one passivated site (at H105, a dangling bond on As, backed by one As, one Ga and one In) in a stack of Al₂O₃ on As-terminated In₀.₅Ga₀.₅As(001), by that H", "what_changes": "that H", "about": "These values are gathered from the members' own records, and the series may have further members that aren't given here. A pair of members is compared in the methods that have both. The methods disagree on it if two put it in opposite orders, each by more than any stated margin, and it's otherwise too close to tell if one is within that margin. Signs are counted likewise. A percentage is null where the mean size is within the margin. Agreement between methods doesn't show that they're right.", "quantities": [{"quantity": "the barrier from the start, in eV", "methods_and_checks": ["Plane-wave PAW DFT, with waves that fade out about a cutoff of 510 eV and end at 561, the one k-point (¼, ¼, ¼) and 0.01 eV of Gaussian smearing. A learned potential proposed each route, and r²SCAN and HSE06 each relaxed its ends and its elastic band, unless a member's note says otherwise. The other hybrids are single points on HSE06's path, and the other functionals on r²SCAN's. Each member has its own lowest route, so the partner atoms can differ, as well as what the series changes. A route has a start and an end. Each is this route's own local minimum, with the reactants or the products side by side, and their lowest form can lie well under it. A site alone was relaxed once from the clean stack's structure, with no search for lower forms. Against 10 measured activation energies of H₂'s reaction with dangling bonds and of the H's loss, with zero-point terms, HSE06 was 0.35 eV off on average (16% of their size). That missed our marks, but beat predicting no change between like cases. The others' mean misses were: HISS 0.36 eV (17%), r²SCAN 0.39 eV (18%). At the Si and Ge of a channel, its barriers counted from H₂ in the gas were on average 0.33 eV too low (21%), and its energies to free an H atom 0.48 eV too high (18%). Some of the measured barriers count from H₂ dissolved in the oxide, which could move that first error by 0.1 eV (6%) either way. Those are all in Si, SiGe, SiC or SiO₂, and no other material's, passivant's or step's energy was checked. For Al₂O₃ on As-terminated In₀.₅Ga₀.₅As(001), the HSE06 barrier for holes from In₀.₅Ga₀.₅As into amorphous Al₂O₃, as a mean over its interfaces, is 1.17 eV (44%) over one laboratory's measurement. For Al₂O₃ on As-terminated In₀.₅Ga₀.₅As(001), the HSE06 barrier for electrons from the valence edge of In₀.₅Ga₀.₅As into amorphous Al₂O₃, as a mean over its interfaces, is 1.76 eV (52%) under the median of 2 laboratories' measurements. On Al₂O₃ on As-terminated In₀.₅Ga₀.₅As(001): Its faces' As was allowed to bond to the film's metal but not to O, which sets a large dipole. Seven As atoms there are threefold. In HSE06 the film's bands, and probably its defects' levels with them, lie 1.7 eV lower against the channel than on a cation-terminated (001) face, and the barrier for electrons is 1.1 eV in place of 2.8. Measured barriers are nearer the latter."], "members": [{"member": "H in a bond of the channel, with the charge +1", "note": "The step is As–H + H in a bond of the channel → bare As + H₂, in a cell of charge +1. In HSE06 and r²SCAN H249 starts on As100 alone, and not midway in a bond. In r²SCAN another route's start, with the reactants placed otherwise, lies 0.24 eV under this one's, so the barrier from there is that much higher.", "HSE06": 1.81, "HISS": 2.14, "r²SCAN": 1.6}, {"member": "H in a bond of the channel, with the charge −1", "note": "The step is As–H + H in a bond of the channel → bare As + H₂, in a cell of charge −1. In HSE06 and r²SCAN the program warned that an end may lie above its minimum, which would make the barrier from it too low. In HSE06 and r²SCAN an atom over 5 Å away moves by over 0.4 Å between the ends, so the energies may include a change in the stack itself. In HSE06 the path dips at least 0.07 eV under its start on that side of the top, so the barrier from that dip is higher. In r²SCAN the path dips at least 0.06 eV under its start on that side of the top, so the barrier from that dip is higher. In r²SCAN another route's start, with the reactants placed otherwise, lies 0.55 eV under this one's, so the barrier from there is that much higher. In r²SCAN another route's end, with the products placed otherwise, lies 0.30 eV under this one's, so the barrier from there is that much higher.", "HSE06": 0.56, "HISS": 0.73, "r²SCAN": 0.49}, {"member": "a proton on an anion", "note": "The step is As–H + H on an anion → bare As + H₂, in a cell of charge +1. In r²SCAN another route's start, with the reactants placed otherwise, lies 0.35 eV under this one's, so the barrier from there is that much higher.", "HSE06": 0.95, "HISS": 1.15, "r²SCAN": 0.75}], "agreement": {"margin": 0.05, "all methods": {"on_each_member's_sign": {"agree": 3, "disagree": 0}, "on_each_pair's_order": {"agree": 3, "disagree": 0}}, "HISS against HSE06": {"on_each_member's_sign": {"agree": 3, "disagree": 0}, "on_each_pair's_order": {"agree": 3, "disagree": 0}, "mean_difference": 0.233, "mean_absolute_difference_as_percent_of_the_mean_size": 21.1, "mean_absolute_difference_in_changes_between_members_as_percent_of_their_mean_size": 12.8}, "r²SCAN against HSE06": {"on_each_member's_sign": {"agree": 3, "disagree": 0}, "on_each_pair's_order": {"agree": 3, "disagree": 0}, "mean_difference": -0.16, "mean_absolute_difference_as_percent_of_the_mean_size": 14.5, "mean_absolute_difference_in_changes_between_members_as_percent_of_their_mean_size": 11.2}}}, {"quantity": "the reverse barrier, in eV", "methods_and_checks": ["Plane-wave PAW DFT, with waves that fade out about a cutoff of 510 eV and end at 561, the one k-point (¼, ¼, ¼) and 0.01 eV of Gaussian smearing. A learned potential proposed each route, and r²SCAN and HSE06 each relaxed its ends and its elastic band, unless a member's note says otherwise. The other hybrids are single points on HSE06's path, and the other functionals on r²SCAN's. Each member has its own lowest route, so the partner atoms can differ, as well as what the series changes. A route has a start and an end. Each is this route's own local minimum, with the reactants or the products side by side, and their lowest form can lie well under it. A site alone was relaxed once from the clean stack's structure, with no search for lower forms. Against 10 measured activation energies of H₂'s reaction with dangling bonds and of the H's loss, with zero-point terms, HSE06 was 0.35 eV off on average (16% of their size). That missed our marks, but beat predicting no change between like cases. The others' mean misses were: HISS 0.36 eV (17%), r²SCAN 0.39 eV (18%). At the Si and Ge of a channel, its barriers counted from H₂ in the gas were on average 0.33 eV too low (21%), and its energies to free an H atom 0.48 eV too high (18%). Some of the measured barriers count from H₂ dissolved in the oxide, which could move that first error by 0.1 eV (6%) either way. Those are all in Si, SiGe, SiC or SiO₂, and no other material's, passivant's or step's energy was checked. For Al₂O₃ on As-terminated In₀.₅Ga₀.₅As(001), the HSE06 barrier for holes from In₀.₅Ga₀.₅As into amorphous Al₂O₃, as a mean over its interfaces, is 1.17 eV (44%) over one laboratory's measurement. For Al₂O₃ on As-terminated In₀.₅Ga₀.₅As(001), the HSE06 barrier for electrons from the valence edge of In₀.₅Ga₀.₅As into amorphous Al₂O₃, as a mean over its interfaces, is 1.76 eV (52%) under the median of 2 laboratories' measurements. On Al₂O₃ on As-terminated In₀.₅Ga₀.₅As(001): Its faces' As was allowed to bond to the film's metal but not to O, which sets a large dipole. Seven As atoms there are threefold. In HSE06 the film's bands, and probably its defects' levels with them, lie 1.7 eV lower against the channel than on a cation-terminated (001) face, and the barrier for electrons is 1.1 eV in place of 2.8. Measured barriers are nearer the latter."], "members": [{"member": "H in a bond of the channel, with the charge +1", "note": "The step is As–H + H in a bond of the channel → bare As + H₂, in a cell of charge +1. In HSE06 and r²SCAN H249 starts on As100 alone, and not midway in a bond. In r²SCAN another route's start, with the reactants placed otherwise, lies 0.24 eV under this one's, so the barrier from there is that much higher.", "HSE06": 0.73, "HISS": 0.88, "r²SCAN": 0.75}, {"member": "H in a bond of the channel, with the charge −1", "note": "The step is As–H + H in a bond of the channel → bare As + H₂, in a cell of charge −1. In HSE06 and r²SCAN the program warned that an end may lie above its minimum, which would make the barrier from it too low. In HSE06 and r²SCAN an atom over 5 Å away moves by over 0.4 Å between the ends, so the energies may include a change in the stack itself. In HSE06 the path dips at least 0.07 eV under its start on that side of the top, so the barrier from that dip is higher. In r²SCAN the path dips at least 0.06 eV under its start on that side of the top, so the barrier from that dip is higher. In r²SCAN another route's start, with the reactants placed otherwise, lies 0.55 eV under this one's, so the barrier from there is that much higher. In r²SCAN another route's end, with the products placed otherwise, lies 0.30 eV under this one's, so the barrier from there is that much higher.", "HSE06": 0.46, "HISS": 0.55, "r²SCAN": 0.42}, {"member": "a proton on an anion", "note": "The step is As–H + H on an anion → bare As + H₂, in a cell of charge +1. In r²SCAN another route's start, with the reactants placed otherwise, lies 0.35 eV under this one's, so the barrier from there is that much higher.", "HSE06": 1.2, "HISS": 1.41, "r²SCAN": 1.27}], "agreement": {"margin": 0.05, "all methods": {"on_each_member's_sign": {"agree": 3, "disagree": 0}, "on_each_pair's_order": {"agree": 3, "disagree": 0}}, "HISS against HSE06": {"on_each_member's_sign": {"agree": 3, "disagree": 0}, "on_each_pair's_order": {"agree": 3, "disagree": 0}, "mean_difference": 0.15, "mean_absolute_difference_as_percent_of_the_mean_size": 18.8, "mean_absolute_difference_in_changes_between_members_as_percent_of_their_mean_size": 16.2}, "r²SCAN against HSE06": {"on_each_member's_sign": {"agree": 3, "disagree": 0}, "on_each_pair's_order": {"agree": 3, "disagree": 0}, "mean_difference": 0.0167, "mean_absolute_difference_as_percent_of_the_mean_size": 5.4, "mean_absolute_difference_in_changes_between_members_as_percent_of_their_mean_size": 14.9}}}, {"quantity": "the reaction energy, in eV", "methods_and_checks": ["Plane-wave PAW DFT, with waves that fade out about a cutoff of 510 eV and end at 561, the one k-point (¼, ¼, ¼) and 0.01 eV of Gaussian smearing. A learned potential proposed each route, and r²SCAN and HSE06 each relaxed its ends and its elastic band, unless a member's note says otherwise. The other hybrids are single points on HSE06's path, and the other functionals on r²SCAN's. Each member has its own lowest route, so the partner atoms can differ, as well as what the series changes. A route has a start and an end. Each is this route's own local minimum, with the reactants or the products side by side, and their lowest form can lie well under it. A site alone was relaxed once from the clean stack's structure, with no search for lower forms. Against 10 measured activation energies of H₂'s reaction with dangling bonds and of the H's loss, with zero-point terms, HSE06 was 0.35 eV off on average (16% of their size). That missed our marks, but beat predicting no change between like cases. The others' mean misses were: HISS 0.36 eV (17%), r²SCAN 0.39 eV (18%). At the Si and Ge of a channel, its barriers counted from H₂ in the gas were on average 0.33 eV too low (21%), and its energies to free an H atom 0.48 eV too high (18%). Some of the measured barriers count from H₂ dissolved in the oxide, which could move that first error by 0.1 eV (6%) either way. Those are all in Si, SiGe, SiC or SiO₂, and no other material's, passivant's or step's energy was checked. For Al₂O₃ on As-terminated In₀.₅Ga₀.₅As(001), the HSE06 barrier for holes from In₀.₅Ga₀.₅As into amorphous Al₂O₃, as a mean over its interfaces, is 1.17 eV (44%) over one laboratory's measurement. For Al₂O₃ on As-terminated In₀.₅Ga₀.₅As(001), the HSE06 barrier for electrons from the valence edge of In₀.₅Ga₀.₅As into amorphous Al₂O₃, as a mean over its interfaces, is 1.76 eV (52%) under the median of 2 laboratories' measurements. On Al₂O₃ on As-terminated In₀.₅Ga₀.₅As(001): Its faces' As was allowed to bond to the film's metal but not to O, which sets a large dipole. Seven As atoms there are threefold. In HSE06 the film's bands, and probably its defects' levels with them, lie 1.7 eV lower against the channel than on a cation-terminated (001) face, and the barrier for electrons is 1.1 eV in place of 2.8. Measured barriers are nearer the latter."], "members": [{"member": "H in a bond of the channel, with the charge +1", "note": "The step is As–H + H in a bond of the channel → bare As + H₂, in a cell of charge +1. In HSE06 and r²SCAN H249 starts on As100 alone, and not midway in a bond. In r²SCAN another route's start, with the reactants placed otherwise, lies 0.24 eV under this one's, so the barrier from there is that much higher.", "HSE06": 1.08, "HISS": 1.26, "r²SCAN": 0.85}, {"member": "H in a bond of the channel, with the charge −1", "note": "The step is As–H + H in a bond of the channel → bare As + H₂, in a cell of charge −1. In HSE06 and r²SCAN the program warned that an end may lie above its minimum, which would make the barrier from it too low. In HSE06 and r²SCAN an atom over 5 Å away moves by over 0.4 Å between the ends, so the energies may include a change in the stack itself. In HSE06 the path dips at least 0.07 eV under its start on that side of the top, so the barrier from that dip is higher. In r²SCAN the path dips at least 0.06 eV under its start on that side of the top, so the barrier from that dip is higher. In r²SCAN another route's start, with the reactants placed otherwise, lies 0.55 eV under this one's, so the barrier from there is that much higher. In r²SCAN another route's end, with the products placed otherwise, lies 0.30 eV under this one's, so the barrier from there is that much higher.", "HSE06": 0.1, "HISS": 0.18, "r²SCAN": 0.07}, {"member": "a proton on an anion", "note": "The step is As–H + H on an anion → bare As + H₂, in a cell of charge +1. In r²SCAN another route's start, with the reactants placed otherwise, lies 0.35 eV under this one's, so the barrier from there is that much higher.", "HSE06": -0.25, "HISS": -0.26, "r²SCAN": -0.52}], "agreement": {"margin": 0.05, "all methods": {"on_each_member's_sign": {"agree": 3, "disagree": 0}, "on_each_pair's_order": {"agree": 3, "disagree": 0}}, "HISS against HSE06": {"on_each_member's_sign": {"agree": 3, "disagree": 0}, "on_each_pair's_order": {"agree": 3, "disagree": 0}, "mean_difference": 0.0833, "mean_absolute_difference_as_percent_of_the_mean_size": 18.9, "mean_absolute_difference_in_changes_between_members_as_percent_of_their_mean_size": 14.3}, "r²SCAN against HSE06": {"on_each_member's_sign": {"agree": 3, "disagree": 0}, "on_each_pair's_order": {"agree": 3, "disagree": 0}, "mean_difference": -0.177, "mean_absolute_difference_as_percent_of_the_mean_size": 37.1, "mean_absolute_difference_in_changes_between_members_as_percent_of_their_mean_size": 18.0}}}]}